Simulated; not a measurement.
{"layers_of": "CO", "formula": "CO", "series": "Only the coverage changes.", "face": "Mo(111)", "about": "Part of a network of reactions for the thermal atomic layer deposition of Mo on itself. The slab was cut from the crystal at rev-vdW-DF2's lattice (a = 3.149 Å), and is 9.7 Å thick, with its lowest 50% of atoms held. In rev-vdW-DF2 its surface energy is 8% above that of the lowest face that was tried, (110). In rev-vdW-DF2's tests of this slab with Cl, CO and an adatom, a finer k-mesh than the energies' moved an energy of adsorption by up to 0.03 eV (1.5%), a wider cell (where the site was the same) by 0.010 eV (0.6%), and more held layers by 0.06 eV (3.7%), where the percentages are of those energies' mean size.", "method": "Plane-wave PAW DFT in our DFT code. rev-vdW-DF2 made the structures and vibrations, from starts that learned potentials proposed, and r²SCAN+rVV10, optB88-vdW and RPBE are single points on those structures. optB88-vdW is close kin to rev-vdW-DF2, so their agreement shows little. RPBE has no dispersion, so it binds large fragments too weakly, to the slab and to each other. A star marks what is adsorbed. Energies are electronic, with no zero-point energy unless they say so. PET-MAD ran with D3 dispersion. The slab is Mo84, with its lowest 42 atoms held, in a cell of 1.20 nm² by 27.5 Å, with a dipole correction. Its k-mesh is 2×2 shifted for structures and 3×3 shifted for energies, which are extrapolated from a Gaussian smearing of 0.2 eV. Each energy had a search for lower electronic states. rev-vdW-DF2's also tested for a magnet, and the other methods have spin only where it found one. Each layer is the lowest that was found with every copy whole and touching the slab, and with no atom of the slab over about 1.8 Å from its site. It has to repeat with the cell, so an order that doesn't fit is missed. Copies may not come within bonding distance, of about 1.25 single bonds, except by metal, Si or B atoms, or as bare P. Nothing here tests a layer against breaking up, or against a compound of the film.", "known_errors": ["Against 9 binding energies of H, O and small molecules on Ru, Rh and Ir, derived from measurements, the mean absolute error was 0.33 eV (29% of the mean size) in rev-vdW-DF2, 0.49 (43%) in r²SCAN+rVV10, 0.33 (29%) in optB88-vdW and 0.29 (25%) in RPBE. In rev-vdW-DF2, all of them were too strong. RPBE's error is mostly that of NH₃ and two alkanes, which it binds too weakly or not at all. In rev-vdW-DF2, 7 differences between them of over 0.2 eV (0.61 on average) were 25% off, and 100% had the right sign. So rev-vdW-DF2 missed our pass mark (0.2 eV and 25%, with differences under 50% off and 85% right in sign). Trends between faces are barely tested. No measured case had a halogen, a precursor or a large ligand, or was on Mo or a compound.", "Against the 7 densest layers seen in vacuum on Ru and Rh, the mean absolute error was 0.10 of a layer (17% of the mean size) in rev-vdW-DF2, 0.14 (23%) in r²SCAN+rVV10, 0.10 (17%) in optB88-vdW and 0.08 (14%) in RPBE. Ours end where one more molecule binds by under 30 kT, partly at assumed temperatures, and Cl's and Br's were 56% and 31% too dense in rev-vdW-DF2, though slow sticking may limit the measured ones. Against 2 measured falls of binding with coverage on Ru, the mean absolute error was 0.18 eV (41% of the mean size) in rev-vdW-DF2, 0.15 (34%) in r²SCAN+rVV10, 0.18 (40%) in optB88-vdW and 0.07 (16%) in RPBE. So rev-vdW-DF2 met our pass mark (20% in the layers, and 0.2 eV and 50% in the falls). No measured case was of a large ligand, or on Mo or a compound.", "For 42 random fragments and faces, a search twice as long from another seed differed by 0.010 eV a copy on average over 216 counts (4% of their mean change with coverage), and 0.24 at worst, where no atom of the slab had moved by over 0.8 Å. Where one had, it was 0.037 eV a copy on average over 69 counts (11% of their mean change with coverage), and 0.23 at worst.", "In 54 random cases with no spin in the narrower cells, VASP's r²SCAN+rVV10 gave the changes in a copy's mean energy with coverage within 0.011 eV of this program's on average (2.4% of their mean size), and 0.05 eV at worst."], "search": "At each count the learned potential PET-MAD began 48 to 96 relaxations, of ordered and random arrangements and of changes to the lowest. Another learned potential also ranked the lowest, with short anneals. DFT relaxed up to 4 of each count, and a lower one may exist.", "reaction": "CO(g) → CO*", "how_to_read": "A further copy's energy is the mean for those added since the row before. Structures have z from the clean slab's highest atom. Only the last listed copy vibrates, with everything else still, and it needn't be a typical one.", "clean_face_in_rev-vdW-DF2": {"sides_Å": [[11.78, 0.0], [-5.89, 10.2]], "repeats_of_its_smallest_cell": 7, "work_function_eV": 4.27, "highest_atoms_Å": "Mo 2.52 6.31 -1.44; Mo 5.88 3.40 -1.44; Mo 9.25 0.48 -1.44; Mo -1.69 4.86 -1.44; Mo 1.68 1.94 -1.44; Mo -0.85 9.23 -1.44; Mo 6.72 7.77 -1.44; Mo -0.01 6.80 -0.72; Mo 3.36 3.88 -0.72; Mo 6.73 0.97 -0.72; Mo 7.57 5.34 -0.72; Mo -0.85 2.43 -0.72; Mo -3.37 9.71 -0.72; Mo 4.20 8.26 -0.72; Mo 1.67 8.74 0.00; Mo 5.04 5.83 0.00; Mo 8.41 2.91 0.00; Mo -2.53 7.28 0.00; Mo 0.83 4.37 0.00; Mo 4.20 1.45 0.00; Mo -0.01 0.00 0.00"}, "layers": [{"copies": 1, "per_nm²": 0.8, "each_further_copy_eV": {"rev-vdW-DF2": -2.03, "r²SCAN+rVV10": -2.19, "optB88-vdW": -1.92, "RPBE": -1.43, "range": "0.76 eV, 40% of their mean size (0.27 eV without RPBE)", "signs": "agree"}, "in_rev-vdW-DF2": {"copies_by_their_bonds": {"C to 4 Mo; O to 1 Mo": 1}, "bonds_to_the_slab_Å": {"C–Mo": "2.11 to 2.51", "O–Mo": "2.10"}, "mean_bader_charge_e": -1.11, "work_function_eV": 4.44, "largest_move_of_a_slab_atom_Å": 0.2, "the_last_copy's_wavenumbers_cm-1": "122 243 304 345 381 1237", "structure_Å": "C 7.01 6.68 0.74; O 7.69 7.26 1.67"}}, {"copies": 4, "per_nm²": 3.3, "each_further_copy_eV": {"rev-vdW-DF2": -2.23, "r²SCAN+rVV10": -2.4, "optB88-vdW": -2.14, "RPBE": -1.6, "range": "0.80 eV, 38% of their mean size (0.26 eV without RPBE)", "signs": "agree"}, "mean_of_all_copies_eV": {"rev-vdW-DF2": -2.18, "r²SCAN+rVV10": -2.35, "optB88-vdW": -2.08, "RPBE": -1.56}, "in_rev-vdW-DF2": {"copies_by_their_bonds": {"C to 4 Mo; O to 1 Mo": 4}, "bonds_to_the_slab_Å": {"C–Mo": "2.11 to 2.56", "O–Mo": "2.10 to 2.13"}, "to_the_nearest_other_copy_Å": "3.14 to 4.20", "mean_bader_charge_e": -1.15, "work_function_eV": 4.95, "largest_move_of_a_slab_atom_Å": 0.34, "the_last_copy's_wavenumbers_cm-1": "108 267 289 359 377 1251", "structure_Å": "C -1.13 3.88 0.72; O -2.04 3.90 1.64; C 2.83 5.30 0.61; O 3.34 5.92 1.62; C 7.10 6.79 0.63; O 6.29 7.00 1.62; C -0.72 8.19 0.76; O -0.04 8.84 1.62"}}, {"copies": 7, "per_nm²": 5.8, "each_further_copy_eV": {"rev-vdW-DF2": -2.19, "r²SCAN+rVV10": -2.39, "optB88-vdW": -2.11, "RPBE": -1.6, "range": "0.79 eV, 38% of their mean size (0.28 eV without RPBE)", "signs": "agree"}, "mean_of_all_copies_eV": {"rev-vdW-DF2": -2.18, "r²SCAN+rVV10": -2.37, "optB88-vdW": -2.1, "RPBE": -1.58}, "in_rev-vdW-DF2": {"copies_by_their_bonds": {"C to 4 Mo; O to 1 Mo": 6, "C to 2 Mo; O to 1 Mo": 1}, "bonds_to_the_slab_Å": {"C–Mo": "1.99 to 2.64", "O–Mo": "2.09 to 2.27"}, "to_the_nearest_other_copy_Å": "3.10 to 3.92", "mean_bader_charge_e": -1.05, "work_function_eV": 5.48, "largest_move_of_a_slab_atom_Å": 0.39, "the_last_copy_is_bonded": "C to 4 Mo; O to 1 Mo", "the_last_copy's_wavenumbers_cm-1": "118 250 281 393 421 1389", "structure_Å": "C -1.25 3.86 0.67; O -2.06 4.00 1.66; C 3.59 9.27 0.96; O 2.90 9.62 1.92; C -0.68 8.18 0.74; O -0.10 8.83 1.69; C 7.12 6.70 0.72; O 6.32 6.92 1.69; C 2.81 5.26 0.73; O 3.35 5.92 1.68; C 2.17 0.98 0.81; O 1.24 1.01 1.69; C 6.32 2.24 0.78; O 6.74 2.95 1.73"}}, {"copies": 9, "per_nm²": 7.5, "each_further_copy_eV": {"rev-vdW-DF2": -1.75, "r²SCAN+rVV10": -1.88, "optB88-vdW": -1.73, "RPBE": -1.24, "range": "0.64 eV, 39% of their mean size (0.15 eV without RPBE)", "signs": "agree"}, "mean_of_all_copies_eV": {"rev-vdW-DF2": -2.09, "r²SCAN+rVV10": -2.26, "optB88-vdW": -2.01, "RPBE": -1.5}, "in_rev-vdW-DF2": {"copies_by_their_bonds": {"C to 3 Mo; O to 1 Mo": 4, "C to 4 Mo; O to 1 Mo": 3, "C to 1 Mo": 2}, "bonds_to_the_slab_Å": {"C–Mo": "2.00 to 2.64", "O–Mo": "2.07 to 2.26"}, "to_the_nearest_other_copy_Å": "2.68 to 3.14", "mean_bader_charge_e": -0.86, "work_function_eV": 5.81, "largest_move_of_a_slab_atom_Å": 0.41, "the_last_copy_is_bonded": "C to 1 Mo", "the_last_copy's_wavenumbers_cm-1": "67 112 348 434 460 1954", "structure_Å": "C -1.20 3.71 0.84; O -2.07 3.81 1.76; C 3.59 9.37 0.91; O 2.89 9.75 1.86; C -0.68 8.29 0.61; O -0.12 8.89 1.62; C 7.12 6.80 0.62; O 6.34 6.97 1.64; C 2.83 5.26 0.75; O 3.42 5.92 1.66; C 2.20 0.80 0.88; O 1.26 0.88 1.74; C 6.25 2.19 0.86; O 6.84 2.83 1.77; C 0.37 5.63 1.88; O 0.18 6.17 2.88; C 3.81 2.67 1.92; O 3.66 3.21 2.94"}}, {"copies": 11, "per_nm²": 9.2, "each_further_copy_eV": {"rev-vdW-DF2": -1.46, "r²SCAN+rVV10": -1.55, "optB88-vdW": -1.42, "RPBE": -0.84, "range": "0.71 eV, 54% of their mean size (0.13 eV without RPBE)", "signs": "agree"}, "mean_of_all_copies_eV": {"rev-vdW-DF2": -1.97, "r²SCAN+rVV10": -2.13, "optB88-vdW": -1.91, "RPBE": -1.38}, "in_rev-vdW-DF2": {"copies_by_their_bonds": {"C to 4 Mo; O to 1 Mo": 5, "C to 1 Mo": 4, "C to 3 Mo; O to 1 Mo": 2}, "bonds_to_the_slab_Å": {"C–Mo": "2.01 to 2.52", "O–Mo": "2.04 to 2.15"}, "to_the_nearest_other_copy_Å": "2.41 to 3.10", "mean_bader_charge_e": -0.75, "work_function_eV": 5.99, "largest_move_of_a_slab_atom_Å": 0.44, "the_last_copy_is_bonded": "C to 1 Mo", "the_last_copy's_wavenumbers_cm-1": "52 165 380 453 475 1940", "structure_Å": "C -0.61 8.18 0.69; O 0.17 8.70 1.59; C 2.80 5.29 0.73; O 3.39 5.94 1.66; C 6.21 2.20 0.87; O 6.84 2.82 1.77; C 7.12 6.77 0.73; O 6.26 6.82 1.68; C 0.51 5.57 1.94; O 0.47 6.12 2.96; C 2.05 1.03 0.72; O 1.20 1.22 1.64; C -1.18 3.65 0.85; O -2.04 3.66 1.77; C 3.85 2.74 1.91; O 3.73 3.28 2.93; C 3.69 9.68 0.65; O 4.18 10.34 1.64; C -2.48 6.44 2.22; O -2.54 6.03 3.28; C -2.97 8.78 1.85; O -3.09 9.37 2.84"}}, {"copies": 14, "per_nm²": 11.6, "each_further_copy_eV": {"rev-vdW-DF2": -1.0, "r²SCAN+rVV10": -1.11, "optB88-vdW": -0.96, "RPBE": -0.29, "range": "0.82 eV, 98% of their mean size (0.15 eV without RPBE)", "signs": "agree"}, "mean_of_all_copies_eV": {"rev-vdW-DF2": -1.76, "r²SCAN+rVV10": -1.91, "optB88-vdW": -1.71, "RPBE": -1.15}, "in_rev-vdW-DF2": {"copies_by_their_bonds": {"C to 4 Mo; O to 1 Mo": 5, "C to 1 Mo": 5, "C to 3 Mo; O to 1 Mo": 3, "C to 2 Mo": 1}, "bonds_to_the_slab_Å": {"C–Mo": "1.99 to 2.65", "O–Mo": "2.10 to 2.36"}, "to_the_nearest_other_copy_Å": "2.41 to 2.90", "mean_bader_charge_e": -0.6, "work_function_eV": 6.1, "largest_move_of_a_slab_atom_Å": 0.37, "the_last_copy_is_bonded": "C to 4 Mo; O to 1 Mo", "the_last_copy's_wavenumbers_cm-1": "166 311 352 401 463 1277", "structure_Å": "C 7.31 6.88 0.79; O 6.47 6.93 1.70; C -2.25 4.89 0.55; O -2.07 5.48 1.65; C 5.38 9.66 2.10; O 5.12 9.36 3.18; C 5.46 1.37 1.84; O 6.01 1.34 2.85; C 0.83 5.72 1.74; O 0.82 6.29 2.75; C 0.13 2.10 1.09; O 0.43 2.94 1.95; C 6.73 4.00 0.86; O 5.93 4.33 1.75; C 8.25 0.87 0.76; O 8.40 0.04 1.69; C 3.65 7.41 0.97; O 3.65 6.72 1.96; C 3.26 3.89 1.42; O 3.24 3.87 2.59; C 9.01 2.80 2.20; O 9.29 2.70 3.31; C 1.99 0.57 1.08; O 2.72 1.08 1.94; C -2.75 8.27 2.06; O -2.89 8.68 3.11; C -0.46 8.12 0.68; O 0.06 8.75 1.66"}}, {"copies": 17, "per_nm²": 14.1, "each_further_copy_eV": {"rev-vdW-DF2": -0.55, "r²SCAN+rVV10": -0.66, "optB88-vdW": -0.48, "RPBE": 0.27, "range": "0.93 eV, 190% of their mean size (0.18 eV without RPBE)", "signs": "differ, but only by RPBE's"}, "mean_of_all_copies_eV": {"rev-vdW-DF2": -1.55, "r²SCAN+rVV10": -1.69, "optB88-vdW": -1.49, "RPBE": -0.9}, "in_rev-vdW-DF2": {"copies_by_their_bonds": {"C to 1 Mo": 8, "C to 4 Mo; O to 1 Mo": 5, "C to 2 Mo": 2, "C to 3 Mo; O to 1 Mo": 1, "C to 4 Mo; O to 2 Mo": 1}, "bonds_to_the_slab_Å": {"C–Mo": "1.99 to 2.60", "O–Mo": "2.08 to 2.18"}, "to_the_nearest_other_copy_Å": "2.34 to 2.63", "mean_bader_charge_e": -0.54, "work_function_eV": 6.08, "largest_move_of_a_slab_atom_Å": 0.52, "the_last_copy_is_bonded": "C to 4 Mo; O to 1 Mo", "the_last_copy's_wavenumbers_cm-1": "227 358 413 429 518 1358", "structure_Å": "C 5.68 1.22 1.87; O 6.23 1.20 2.88; C 7.08 4.51 1.06; O 7.34 3.72 1.98; C 0.84 2.08 0.62; O 1.27 2.78 1.62; C 1.64 6.50 0.68; O 1.89 5.67 1.62; C -0.86 6.30 1.34; O -0.54 5.94 2.42; C -4.48 9.65 1.78; O -4.05 9.24 2.78; C -1.81 9.51 0.75; O -1.69 8.74 1.73; C 4.64 5.42 2.32; O 4.42 5.22 3.42; C -1.40 3.22 1.19; O -1.47 3.50 2.33; C 3.38 1.29 2.33; O 3.15 1.41 3.44; C 4.93 3.80 0.39; O 3.93 3.30 1.14; C -0.64 0.50 2.20; O -0.84 0.75 3.30; C 0.93 8.60 2.26; O 0.64 8.52 3.36; C -3.26 6.53 1.98; O -3.48 6.22 3.06; C 8.15 0.45 0.83; O 8.61 1.18 1.74; C 3.21 8.35 1.82; O 3.76 8.21 2.84; C 5.72 8.18 0.74; O 6.04 7.36 1.65"}}, {"copies": 21, "per_nm²": 17.5, "each_further_copy_eV": {"rev-vdW-DF2": 0.72, "r²SCAN+rVV10": 0.63, "optB88-vdW": 0.8, "RPBE": 1.68, "range": "1.05 eV, 110% of their mean size (0.17 eV without RPBE)", "signs": "agree"}, "mean_of_all_copies_eV": {"rev-vdW-DF2": -1.12, "r²SCAN+rVV10": -1.25, "optB88-vdW": -1.05, "RPBE": -0.41}, "in_rev-vdW-DF2": {"copies_by_their_bonds": {"C to 1 Mo": 7, "C to 2 Mo": 7, "C to 4 Mo; O to 1 Mo": 7}, "bonds_to_the_slab_Å": {"C–Mo": "2.01 to 2.46", "O–Mo": "2.13"}, "to_the_nearest_other_copy_Å": "2.38 to 2.41", "mean_bader_charge_e": -0.47, "work_function_eV": 6.03, "largest_move_of_a_slab_atom_Å": 0.47, "the_last_copy_is_bonded": "C to 2 Mo", "the_last_copy's_wavenumbers_cm-1": "207 244 366 461 480 1856", "structure_Å": "C 5.41 9.91 2.38; O 5.35 9.77 3.51; C 6.78 5.10 1.54; O 7.18 4.93 2.63; C -3.01 6.99 2.38; O -3.06 6.86 3.51; C 4.57 5.53 2.38; O 4.53 5.40 3.51; C -1.82 9.59 0.62; O -1.51 8.83 1.59; C 4.92 3.76 0.62; O 5.23 3.00 1.59; C -2.65 5.21 0.62; O -2.34 4.46 1.59; C 8.28 0.84 0.62; O 8.59 0.08 1.59; C 0.71 2.30 0.62; O 1.02 1.54 1.59; C 1.55 6.67 0.62; O 1.86 5.91 1.59; C 10.14 2.18 1.55; O 10.54 2.01 2.64; C 2.57 3.64 1.56; O 2.97 3.47 2.64; C 1.20 8.45 2.38; O 1.15 8.32 3.51; C -0.79 6.56 1.55; O -0.39 6.39 2.63; C 3.73 1.16 2.38; O 3.67 1.03 3.51; C 7.93 2.62 2.38; O 7.87 2.49 3.51; C 5.94 0.72 1.55; O 6.34 0.55 2.63; C 0.36 4.08 2.38; O 0.30 3.95 3.51; C 5.76 8.13 0.62; O 6.07 7.37 1.59; C -4.16 9.47 1.55; O -3.76 9.30 2.63; C 3.41 8.01 1.55; O 3.81 7.84 2.63"}}, {"copies": 22, "per_nm²": 18.3, "mean_of_all_copies_eV": {"rev-vdW-DF2": -1.04, "r²SCAN+rVV10": -1.16, "optB88-vdW": -0.99, "RPBE": -0.33}, "in_rev-vdW-DF2": {"copies_by_their_bonds": {"C to 1 Mo": 9, "C to 4 Mo; O to 1 Mo": 5, "C to 2 Mo": 5, "C to 5 Mo; O to 1 Mo": 1, "C to 4 Mo; O to 3 Mo": 1, "C to 5 Mo; O to 2 Mo": 1}, "bonds_to_the_slab_Å": {"C–Mo": "1.99 to 2.67", "O–Mo": "1.92 to 2.49"}, "to_the_nearest_other_copy_Å": "2.20 to 2.54", "mean_bader_charge_e": -0.57, "work_function_eV": 5.73, "largest_move_of_a_slab_atom_Å": 1.09, "the_last_copy_is_bonded": "C to 5 Mo; O to 2 Mo", "the_last_copy's_wavenumbers_cm-1": "322 389 507 580 643 1003", "structure_Å": "C 1.37 6.73 0.61; O 1.37 5.95 1.63; C 7.63 7.58 0.38; O 6.79 7.64 1.50; C 6.07 3.01 0.47; O 5.35 3.14 1.52; C 5.73 5.59 2.86; O 5.71 5.38 3.97; C 5.17 9.64 2.12; O 5.10 9.51 3.26; C 8.09 4.74 1.37; O 8.32 5.13 2.49; C 8.29 0.73 0.71; O 8.63 0.00 1.69; C 1.28 8.41 2.41; O 1.20 8.23 3.54; C -3.80 9.79 1.52; O -3.80 9.62 2.67; C 0.60 3.74 2.72; O 0.63 3.60 3.85; C -3.06 7.28 2.93; O -3.36 7.35 4.03; C 3.58 1.46 2.45; O 3.44 1.52 3.58; C -1.77 5.59 0.03; O -1.06 4.48 0.54; C 7.83 2.68 2.45; O 7.75 2.72 3.59; C 0.83 2.16 0.73; O 0.81 1.36 1.73; C -0.98 6.46 2.47; O -0.66 6.08 3.50; C -1.50 9.46 0.64; O -1.24 9.02 1.85; C 9.95 2.40 1.55; O 10.40 2.22 2.62; C 5.75 0.84 1.95; O 6.26 0.64 2.96; C 3.52 7.79 1.44; O 3.84 7.23 2.43; C 2.69 3.89 1.83; O 3.29 4.08 2.80; C 4.07 6.00 -0.45; O 4.10 5.24 0.72"}}, {"copies": 23, "per_nm²": 19.1, "mean_of_all_copies_eV": {"rev-vdW-DF2": -1.02, "r²SCAN+rVV10": -1.13, "optB88-vdW": -0.98, "RPBE": -0.31}, "in_rev-vdW-DF2": {"copies_by_their_bonds": {"C to 1 Mo": 10, "C to 3 Mo; O to 1 Mo": 3, "C to 4 Mo; O to 1 Mo": 2, "C to 2 Mo": 2, "C to 5 Mo; O to 3 Mo": 2, "C to 4 Mo; O to 3 Mo": 1, "C to 5 Mo; O to 2 Mo": 1, "C to 4 Mo; O to 2 Mo": 1, "C to 3 Mo; O to 2 Mo": 1}, "bonds_to_the_slab_Å": {"C–Mo": "1.95 to 2.68", "O–Mo": "2.02 to 2.43"}, "to_the_nearest_other_copy_Å": "2.21 to 2.67", "mean_bader_charge_e": -0.66, "work_function_eV": 5.85, "largest_move_of_a_slab_atom_Å": 1.62, "the_last_copy_is_bonded": "C to 5 Mo; O to 3 Mo", "the_last_copy's_wavenumbers_cm-1": "284 357 416 495 572 776", "structure_Å": "C 5.09 5.45 2.86; O 5.13 5.35 3.99; C 0.51 3.47 2.78; O 0.62 3.24 3.89; C 8.71 2.41 2.46; O 8.79 2.40 3.60; C 4.05 0.91 2.87; O 4.15 0.91 4.00; C 5.50 8.92 2.42; O 4.97 8.23 3.19; C 0.83 8.72 2.53; O 0.24 8.91 3.50; C -3.68 6.84 2.30; O -4.34 6.76 3.25; C 6.43 8.50 0.20; O 6.65 7.13 0.45; C 0.95 6.39 1.43; O 0.41 5.79 2.40; C -1.88 5.42 0.51; O -1.69 4.40 1.37; C 4.66 3.54 1.03; O 4.67 2.88 2.09; C 1.52 2.60 0.30; O 1.97 1.84 1.36; C 8.55 0.65 0.37; O 9.11 -0.38 0.97; C -3.04 9.58 1.29; O -2.43 8.98 2.28; C -1.05 1.78 1.14; O -0.72 1.36 2.26; C 6.09 0.98 1.41; O 6.65 1.08 2.46; C -4.55 10.03 3.33; O -4.31 9.87 4.45; C 2.62 7.43 3.06; O 2.60 7.09 4.16; C -1.52 6.81 2.91; O -1.47 6.61 4.04; C 7.36 4.05 0.92; O 7.00 4.35 2.07; C 2.43 4.49 1.53; O 2.87 4.69 2.62; C 3.88 6.10 -0.36; O 4.00 6.98 0.75; C 0.67 9.01 -0.10; O -0.64 8.58 0.29"}}], "denser_layers": "With 24 copies PET-MAD's relaxations left no such layer: two copies came within bonding distance (18 starts); a copy rose out of contact with the slab (8 starts); one of the slab's atoms left its site (6 starts). DFT didn't try that count. So the last row is where the search ended, and a real layer may saturate before or after it.", "unevenness": "In rev-vdW-DF2 these counts lie above patches of a thinner and a denser layer: 21 (0.97 eV a cell), 22 (1.02 eV a cell). Either the copies gather into islands, or the denser layer rebuilds the face, or the cell or the search missed a lower arrangement.", "lower_structures": ["In rev-vdW-DF2, with 22 in the cell, a start in which a copy rose out of contact with the slab ended 1.51 eV a cell lower, so that layer is at best metastable."], "whether_the_methods_agree_on_further_copies": {"margin_eV": 0.05, "on_each_member's_sign": {"agree": 7, "disagree": 1}, "on_each_pair's_order": {"agree": 27, "disagree": 0, "too_close_to_tell": 1}}, "doubts": ["Some of these results are doubtful; see the notes after them."], "notes_on_the_results": {"doubts": ["With 22, 23 in the cell, atoms of the slab move by up to 1.6 Å, which the listed structures don't show. So those energies include a lifting of atoms or a rebuilding of the face, which wasn't searched for itself. They can lie several eV a cell above the lowest, so no further copy's energy is listed between such a row and the next."]}, "run_times": ["a search for a fragment's layers with the learned potential PET-MAD (140 atoms): 11,526 s on 16 vCPUs (Intel Xeon).", "anneals by molecular dynamics, and relaxations with a learned potential, and not DFT, 10 runs (86 to 130 atoms): 111 to 166 s each on one shared H100.", "relaxations with a learned potential, and not DFT, 10 runs (86 to 130 atoms): 1 to 3 s each on one shared H100.", "rev-vdW-DF2 relaxation of a slab in our DFT code, 39 runs (84 to 130 atoms): 66 to 954 s each on 16 vCPUs (AMD EPYC, Intel Xeon).", "rev-vdW-DF2 single point on a slab in our DFT code, with a search for lower electronic states, 12 runs (84 to 130 atoms): 73 to 1,506 s each on 16 vCPUs (AMD EPYC, Intel Xeon).", "r²SCAN+rVV10 single point on a slab in our DFT code, with a search for lower electronic states, 11 runs (84 to 130 atoms): 220 to 906 s each on 16 vCPUs (AMD EPYC, Intel Xeon).", "optB88-vdW single point on a slab in our DFT code, with a search for lower electronic states, 11 runs (84 to 130 atoms): 70 to 460 s each on 16 vCPUs (AMD EPYC, Intel Xeon).", "RPBE single point on a slab in our DFT code, with a search for lower electronic states, 11 runs (84 to 130 atoms): 80 to 292 s each on 16 vCPUs (AMD EPYC, Intel Xeon).", "rev-vdW-DF2 force constants of an adsorbate by finite differences in our DFT code, 10 runs (86 to 130 atoms): 288 to 618 s each on 16 vCPUs (AMD EPYC, Intel Xeon)."]}